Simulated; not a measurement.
{"formula": "NaNb3O8", "space_group": "Ibam", "property": "phonon spectrum", "method": {"name": "harmonic phonons by finite displacements in r²SCAN", "program": "The DFT code for the forces and phonopy 4.13 for the interpolation, with our own scripts for the force constants and sums", "known_error": "In our tests of r²SCAN on insulators without moments, the highest optical frequency at Γ, without any longitudinal shift, was typically 1.3% from the measured one (91 crystals) and the entropy at 298 K 1.2% (62), with nine in ten within about 6 and 4%, but one soft polar mode was 30% too low."}, "notes": ["The force constants are from frozen waves at 5 distinct wavevectors, on a superlattice that is at least 14 Å across.", "The LO–TO splitting is from Born charges and ε∞ found by perturbation theory with r²SCAN.", "The sums over the modes are given whether or not the crystal survives to each temperature, and leave out anharmonicity and thermal expansion.", "An instability between the calculated wavevectors could be missed, as could a weak one to a uniform strain.", "The Debye temperature is that of a Debye spectrum with the same mean frequency, and can lie far from the usual one, which rests on the sound waves.", "Wavevectors q are in the reciprocal axes of the conventional cell. After ≡ comes the shortest equivalent one.", "The remaining notes are on the crystal's structure and ground state.", "A real form can lie above another if it is made at high pressure or temperature. DFT can also misrank two forms, as r²SCAN puts rutile above anatase, and hcp Co above bcc.", "The gap in r²SCAN is typically 20 to 30% too narrow, by our tests."], "caution": "Some of these results are doubtful; see the notes after them.", "structure": {"cell": {"a": 7.35, "b": 10.272, "c": 7.089}, "sites": [["Na", "4a", 0, 0, 0.25], ["Nb", "4b", 0.5, 0, 0.25], ["Nb", "8j", 0.2467, 0.2371, 0], ["O", "8j", 0.0183, 0.1653, 0], ["O", "8j", 0.1038, 0.5789, 0], ["O", "16k", 0.1992, 0.3619, 0.1995]], "relaxed_in": "r²SCAN", "starting_structure": "a measured one from the Crystallography Open Database"}, "values": {"has_imaginary_modes": false, "highest_frequency_cm-1": 878, "optical_frequencies_at_gamma_cm-1": [85, 97, 111, 118, 130, 132, 135, 140, 143, 143, 147, 152, 166, 170, 175, 187, 194, 203, 206, 215, 225, 233, 245, 251, 252, 260, 262, 263, 281, 297, 306, 306, 310, 321, 329, 334, 350, 363, 370, 373, 378, 396, 418, 431, 434, 435, 444, 445, 483, 490, 501, 517, 520, 521, 559, 631, 634, 668, 674, 684, 694, 714, 743, 772, 774, 795, 833, 850, 863], "frequencies_at_zone_boundary_cm-1": {"q = (0, 0, 1) ≡ (0, 1, 0)": [64, 67, 104, 114, 116, 117, 118, 140, 144, 158, 175, 177, 178, 180, 188, 189, 199, 199, 204, 204, 216, 222, 225, 230, 234, 253, 256, 271, 273, 277, 284, 286, 293, 294, 298, 313, 322, 330, 332, 341, 355, 355, 359, 380, 387, 392, 395, 409, 431, 455, 460, 471, 474, 490, 509, 551, 616, 623, 630, 641, 646, 656, 662, 676, 709, 763, 767, 826, 837, 858, 863, 877], "q = (0, 1/2, 1/2)": [66, 66, 91, 91, 117, 117, 135, 135, 153, 153, 157, 157, 161, 161, 173, 173, 185, 185, 198, 198, 214, 214, 232, 232, 247, 247, 253, 253, 269, 269, 283, 283, 292, 292, 316, 316, 331, 331, 344, 344, 354, 354, 366, 366, 398, 398, 402, 402, 443, 443, 449, 449, 526, 526, 565, 565, 570, 570, 633, 633, 649, 649, 686, 686, 744, 744, 787, 787, 832, 832, 869, 869], "q = (1/2, 1/2, 0)": [69, 72, 95, 101, 111, 118, 124, 134, 143, 145, 149, 154, 163, 169, 175, 179, 185, 201, 205, 207, 213, 218, 233, 233, 236, 240, 252, 257, 258, 273, 282, 285, 294, 300, 302, 305, 319, 336, 342, 348, 363, 364, 377, 387, 387, 390, 428, 433, 435, 442, 466, 470, 484, 488, 518, 538, 543, 620, 621, 631, 667, 689, 692, 706, 710, 760, 812, 818, 840, 845, 846, 860], "q = (1/2, 0, 1/2)": [70, 70, 109, 109, 124, 124, 130, 130, 149, 149, 165, 165, 172, 172, 187, 187, 193, 193, 202, 202, 217, 217, 227, 227, 236, 236, 261, 261, 268, 268, 271, 271, 293, 293, 315, 315, 333, 333, 341, 341, 353, 353, 365, 365, 394, 394, 417, 417, 440, 440, 448, 448, 520, 520, 558, 558, 565, 565, 631, 631, 662, 662, 690, 690, 752, 752, 798, 798, 843, 843, 856, 856]}, "dispersion_cm-1": {"(ζ, 0, 0)": {"ζ = 0": [0, 0, 0, 94, 111, 113, 118, 130, 135, 140, 143, 143, 147, 152, 166, 170, 170, 175, 187, 194, 203, 206, 215, 225, 233, 245, 251, 252, 262, 263, 280, 281, 297, 306, 310, 321, 327, 329, 334, 350, 363, 373, 378, 396, 418, 421, 431, 435, 444, 445, 461, 483, 490, 501, 517, 520, 521, 585, 631, 668, 674, 684, 694, 714, 743, 751, 772, 795, 833, 850, 863, 863], "ζ = 1/2*": [65, 93, 106, 111, 112, 119, 126, 142, 145, 146, 150, 155, 156, 170, 174, 175, 192, 193, 200, 207, 212, 215, 225, 231, 237, 244, 253, 261, 264, 268, 269, 285, 293, 297, 302, 305, 315, 334, 335, 348, 357, 372, 375, 386, 390, 421, 423, 425, 436, 449, 466, 470, 480, 485, 516, 543, 550, 591, 629, 662, 666, 667, 692, 703, 730, 737, 813, 828, 831, 841, 842, 875], "ζ = 1": [64, 67, 104, 114, 116, 117, 118, 140, 144, 158, 175, 177, 178, 180, 188, 189, 199, 199, 204, 204, 216, 222, 225, 230, 234, 253, 256, 271, 273, 277, 284, 286, 293, 294, 298, 313, 322, 330, 332, 341, 355, 355, 359, 380, 387, 392, 395, 409, 431, 455, 460, 471, 474, 490, 509, 551, 616, 623, 630, 641, 646, 656, 662, 676, 709, 763, 767, 826, 837, 858, 863, 877]}, "(0, ζ, 0)": {"ζ = 0": [0, 0, 0, 85, 97, 111, 130, 132, 135, 140, 143, 143, 147, 149, 166, 170, 175, 180, 187, 194, 203, 215, 225, 233, 237, 245, 251, 252, 260, 262, 263, 281, 297, 306, 306, 310, 321, 329, 350, 362, 363, 370, 373, 392, 396, 418, 434, 435, 436, 444, 445, 483, 490, 501, 517, 520, 559, 631, 634, 668, 674, 674, 694, 714, 743, 772, 774, 795, 806, 833, 854, 863], "ζ = 1/2*": [35, 55, 112, 116, 117, 120, 123, 127, 128, 140, 147, 153, 157, 177, 182, 185, 187, 190, 194, 198, 202, 220, 222, 224, 227, 242, 262, 262, 265, 273, 274, 279, 282, 298, 304, 314, 329, 329, 349, 350, 352, 359, 370, 382, 395, 414, 420, 422, 434, 447, 476, 477, 478, 480, 513, 539, 572, 625, 640, 641, 668, 675, 676, 712, 713, 746, 788, 812, 818, 849, 863, 866], "ζ = 1": [64, 67, 104, 114, 116, 117, 118, 140, 144, 158, 175, 177, 178, 180, 188, 189, 199, 199, 204, 204, 216, 222, 225, 230, 234, 253, 256, 271, 273, 277, 284, 286, 293, 294, 298, 313, 322, 330, 332, 341, 355, 355, 359, 380, 387, 392, 395, 409, 431, 455, 460, 471, 474, 490, 509, 551, 616, 623, 630, 641, 646, 656, 662, 676, 709, 763, 767, 826, 837, 858, 863, 877]}, "(0, 0, ζ)": {"ζ = 0": [0, 0, 0, 85, 97, 111, 118, 130, 132, 135, 140, 143, 143, 147, 152, 166, 170, 183, 187, 194, 203, 206, 215, 225, 233, 245, 251, 259, 260, 262, 281, 297, 306, 306, 310, 315, 321, 329, 334, 363, 363, 370, 373, 378, 396, 418, 431, 434, 435, 444, 445, 483, 490, 517, 520, 521, 559, 631, 634, 665, 668, 684, 694, 714, 743, 752, 772, 774, 795, 833, 850, 863], "ζ = 1/2*": [38, 70, 88, 96, 115, 121, 140, 140, 143, 147, 157, 161, 165, 169, 172, 180, 181, 183, 192, 205, 210, 218, 230, 232, 245, 245, 252, 255, 271, 272, 278, 291, 292, 298, 303, 306, 327, 343, 348, 349, 352, 359, 365, 366, 386, 395, 403, 411, 437, 440, 445, 447, 503, 538, 563, 570, 572, 572, 634, 645, 658, 661, 667, 694, 698, 766, 784, 799, 824, 838, 858, 877], "ζ = 1": [64, 67, 104, 114, 116, 117, 118, 140, 144, 158, 175, 177, 178, 180, 188, 189, 199, 199, 204, 204, 216, 222, 225, 230, 234, 253, 256, 271, 273, 277, 284, 286, 293, 294, 298, 313, 322, 330, 332, 341, 355, 355, 359, 380, 387, 392, 395, 409, 431, 455, 460, 471, 474, 490, 509, 551, 616, 623, 630, 641, 646, 656, 662, 676, 709, 763, 767, 826, 837, 858, 863, 877]}}, "density_of_states": {"bin_width_cm-1": 50, "percent_of_modes": [0, 3, 10, 12, 11, 10, 8, 8, 7, 3, 4, 3, 3, 5, 2, 2, 4, 3]}, "mean_frequency_cm-1": 375, "mean_frequency_by_element_cm-1": {"Na": 158, "Nb": 251, "O": 449}, "debye_temperature_of_the_mean_frequency_K": 720, "widest_gap_cm-1": 0, "zero_point_energy_meV_per_atom": 69.8, "vibrational_free_energy_meV_per_atom": {"50 K": 70, "100 K": 68, "200 K": 60, "298 K": 44, "600 K": -39, "1000 K": -204}, "vibrational_entropy_J_per_K_mol_atoms": {"50 K": 1.0, "100 K": 4.2, "200 K": 11.9, "298 K": 18.6, "600 K": 33.4, "1000 K": 45.5}, "isochoric_heat_capacity_J_per_K_mol_atoms": {"50 K": 2.4, "100 K": 7.6, "200 K": 14.8, "298 K": 18.7, "600 K": 22.9, "1000 K": 24.2}, "isochoric_specific_heat_at_298_K_J_per_g_K": 0.522, "mean_on_site_force_constant_N_per_m": {"Na": 37, "Nb": 479, "O": 235}, "rms_displacement_along_one_axis_at_298_K_Å": null, "rms_displacement_along_one_axis_at_0_K_Å": null, "rms_displacement_by_axis_at_298_K_Å": null}, "ground_state": {"method": "r²SCAN", "program": "dft", "energy_above_hull_meV_per_atom": 13, "magnetic_order": "none"}, "notes_on_the_results": {"notes": ["No mode is imaginary at the wavevectors that were calculated. Between them the interpolation dips to 15i cm⁻¹ in a few modes, which is probably its own error. Calculated directly at q = (0, 0, 1/4), where it gave 15i, the lowest mode is 7 cm⁻¹.", "The optical frequencies at Γ are without the shift of the longitudinal modes, which takes none above the highest.", "The zone's boundary is listed only where a wave doubles the cell. The softest mode there has 65% of its kinetic energy on Nb and 34% on O.", "The spectrum has no gap wider than 6 cm⁻¹.", "The displacements are unsettled and may be far off, and the sums at 50 to 200 K are less sure than the rest, since they rest on the longest waves, which the interpolation makes too soft.", "The dispersion's lines are in the reciprocal axes of the conventional cell, and run from Γ up to the wave that doubles the primitive cell. A point with * is interpolated, which is least sure for the lowest branches, and can make a real mode imaginary. At ζ = 0 the longitudinal modes have their shift for that direction. Here the interpolation may well make the lowest modes too soft.", "The remaining notes are on the crystal's structure and ground state.", "The crystal lies 13 meV per atom above another structure of this formula, one built by analogy with a form of LiNb₃O₈, in space group P2_1/c."]}, "run_times": {"this_property": ["r²SCAN single point, 2 runs (24 atoms): 16 s (4×4×4 k-mesh) and 23 s (96 k-points) on 4 vCPUs (AMD EPYC).", "r²SCAN single point, 100 runs: from 8 s (24 atoms, 4×4×4 k-mesh) to 2.8 min (192 atoms, 12 k-points) on 16 vCPUs (AMD EPYC), summing to 58 min.", "r²SCAN DFPT permittivity and Born charges with their ground state (24 atoms, 72 k-points, further k-points of its own for the field's response): 19 s on 16 vCPUs (AMD EPYC).", "phonopy, phonon spectrum and thermal properties from given force constants (24 atoms): 9 s on 4 vCPUs (AMD EPYC).", "phonopy, phonon density of states from given force constants (24 atoms): 4 s on 4 vCPUs (AMD EPYC).", "phonopy, phonon dispersion from given force constants (24 atoms): 1 s on 4 vCPUs (AMD EPYC).", "Together these used 16 vCPU-hours."]}}